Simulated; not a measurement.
{"formula": "TiRh2Cd", "space_group": "P4/mmm", "property": "electric field gradients and quadrupole couplings", "method": {"name": "r²SCAN", "program": "dft", "known_error": "In our tests on 74 crystals, 83 quadrupole couplings of various elements lay typically 10% from the measured ones, and within 25% four times in five, though small ones can be far off."}, "notes": ["The gradients are for atoms at rest. Vzz is the tensor's principal value of largest size. A coupling is the size of eQVzz/h, for the isotope's tabulated quadrupole moment Q (Stone, IAEA, INDC(NDS)-0833, 2021)."], "caution": "Some of these results are doubtful; see the notes after them.", "values": {"sites": {"Ti": {"Vzz_1e21_V_per_m2": 2.76, "asymmetry": 0.0, "Vzz_axis": "along c", "isotope": "49Ti", "quadrupole_coupling_size_MHz": 16.5, "highest_NQR_line_MHz": 3.53}, "Rh": {"Vzz_1e21_V_per_m2": -4.64, "asymmetry": 0.0}, "Cd": {"Vzz_1e21_V_per_m2": 0.04}}}, "structure": {"cell": {"a": 3.112, "c": 6.384}, "sites": [["Ti", "1a", 0, 0, 0], ["Rh", "2h", 0.5, 0.5, 0.223], ["Cd", "1b", 0, 0, 0.5]], "relaxed_in": "r²SCAN", "starting_structure": "a calculated one from the Open Quantum Materials Database"}, "ground_state": {"method": "r²SCAN", "program": "dft", "energy_above_hull_meV_per_atom": 0, "magnetic_order": "none"}, "notes_on_the_results": {"notes": ["At Rh and Cd, a coarser mesh of k-points may change the gradient by up to a quarter, or by 0.04 × 10²¹ V/m² where it is small.", "At Cd the asymmetry comes out as 0.00. Only Vzz is given as a value, and it shows only that the gradient is near zero, since in a metal so small a one may be mostly the k-mesh's noise."]}, "run_times": {"this_property": ["r²SCAN single point with electric field gradients (4 atoms, 15,552 k-points): 10 s on 16 vCPUs (AMD EPYC).", "r²SCAN single point with electric field gradients (4 atoms, 6,084 k-points): 25 s on 4 vCPUs (Intel Xeon).", "Together these used 4.3 vCPU-minutes."]}}